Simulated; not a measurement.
{"formula": "K2CoCl4", "space_group": "P2_1/m", "property": "band gap", "method": {"name": "HSE06, without phonons or spin–orbit coupling", "program": "dft", "known_error": "In our tests on 44 magnetic insulators of 3d metals, HSE06 missed the measured gap, mostly an edge of absorption, by 0.7 eV on average, and was usually too wide."}, "notes": ["Whether the gap is direct is judged in the zone of the magnetic cell, which is twice as large as the crystal's primitive cell and folds its bands.", "Excitations within a partly filled d shell can absorb light far below this gap.", "The remaining notes are on the crystal's structure and ground state.", "r²SCAN+U+rVV10 can choose the wrong magnetic order, or give one to a crystal that really has none."], "caution": "The crystal's structure or ground state is in some doubt; see the notes after the results.", "structure": {"cell": {"a": 6.869, "b": 6.901, "c": 8.62, "beta": 109.08}, "sites": [["K", "2e", 0.2091, 0.25, 0.0484], ["K", "2e", 0.281, 0.25, 0.573], ["Co", "2e", 0.778, 0.25, 0.2057], ["Cl", "2e", 0.5777, 0.25, 0.3684], ["Cl", "2e", 0.6007, 0.25, 0.9317], ["Cl", "4f", -0.0005, 0.4968, 0.7342]], "relaxed_in": "r²SCAN+U+rVV10 (U = 2.3 eV on Co)", "starting_structure": "a calculated one from the Alexandria database"}, "values": {"band_gap_eV": 4.71, "gap_type": "indirect, but nearly direct", "least_direct_gap_eV": 4.74, "sizes_of_the_largest_moments_within_atomic_spheres_μB": {"Co": 2.58}}, "ground_state": {"method": "r²SCAN+U+rVV10", "program": "dft", "energy_above_hull_meV_per_atom": 8, "band_gap_eV": 3.67, "magnetic_order": "antiferromagnetic"}, "notes_on_the_results": {"notes": ["The remaining notes are on the crystal's structure and ground state.", "Another structure of this formula, a measured one (COD 2107305) in space group P2_1/c, lies 6 meV per atom below the crystal."]}, "run_times": {"this_property": ["HSE06 single point with band energies (28 atoms, 9 k-points, bands at 9 k-points, spin-polarised): 77 s on 32 vCPUs (Intel Xeon)."]}}